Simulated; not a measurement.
{"formula": "C12H12O3", "space_group": "P-1", "property": "relaxed structure and formation energy", "method": {"name": "r²SCAN+rVV10", "program": "dft", "known_error": "On molecular and organic crystals with hydrogen in our tests, none with a Hubbard U, it put 14 formation energies 0.1 eV per atom below their measured enthalpies, and made volumes 5% too small, on average. Its competing phases and elements may have used any of our builds. Put on one zero, their energies agreed within 0.13 meV per atom in nine of ten, but about one magnetic run in fifty ended in another state."}, "notes": ["The hull is built from a list of measured and predicted phases of these elements, in the same method. Most of those were relaxed by a learned potential and then loosely by DFT, which in a few left the potential's cell as it was.", "The formation energy leaves out zero-point energy, which matters with so much hydrogen.", "The cohesive energy is relative to free atoms, and not to free molecules.", "An organic compound can lie far above the hull and still keep, since its bonds change only over high barriers.", "The groups are judged by their atoms' distances, and leave out bonds to metals.", "A label such as C1 counts that element's sites, in the structure's order.", "The formation energy is relative to graphite, H₂ molecules and O₂ molecules.", "Our list of phases has no other structure of this formula, so none was compared.", "In a crystal of molecules, the gap in r²SCAN+rVV10 was typically 35 to 45% narrower than by G₀W₀ in our tests."], "values": {"formation_energy_eV_per_atom": -0.234, "energy_above_hull_meV_per_atom": 193, "cohesive_energy_eV_per_atom": 5.02, "band_gap_eV": 2.3, "gap_is_direct": false, "least_direct_gap_eV": 2.37, "density_g_per_cm3": 1.44, "volume_Å3_per_atom": 8.74, "magnetic_order": "none", "covalent_groups_of_non_metals_per_formula_unit": {"C12H12O3": 1}, "dimensions_of_bonding": 0, "is_polar": false, "nearest_neighbours_Å": {"H–O": 0.98, "C–H": 1.08, "C–O": 1.23, "C–C": 1.35}, "neighbours": {"C1, C2, C6, C9 and C10": "1 H at 1.08 to 1.09 Å and 2 C at 1.35 to 1.43 Å (C–C–C 119 to 122°)", "C3": "3 C (1 at 1.40, 1 at 1.41 and 1 at 1.43 Å)", "C4 and C8": "1 O at 1.23 to 1.35 Å and 2 C at 1.39 to 1.50 Å", "C5 and C12": "3 H at 1.09 Å and 1 C at 1.50 to 1.52 Å", "C7": "3 C (1 at 1.35, 1 at 1.47 and 1 at 1.51 Å)", "C11": "2 O at 1.39 and 1.46 Å and 2 C at 1.51 and 1.52 Å", "H1, H2, H3, H4, H5, H6, H7, H8, H9, H10 and H12": "1 C at 1.08 to 1.09 Å", "H11": "1 O at 0.98 Å, facing 1 O at 1.85 Å (O–H···O 155°)", "O1": "2 C at 1.35 and 1.46 Å (119° apart)", "O2": "1 H at 0.98 Å and 1 C at 1.39 Å", "O3": "1 C at 1.23 Å"}, "lowest_mixture_of_other_formulas": [{"formula": "C", "share_of_atoms": 0.389}, {"formula": "H2O", "space_group": "R-3", "share_of_atoms": 0.333, "formation_energy_eV_per_atom": -1.067, "structure_is_from": "the Materials Project"}, {"formula": "CH4", "space_group": "I-43m", "share_of_atoms": 0.278, "formation_energy_eV_per_atom": -0.258, "structure_is_from": "the Materials Project"}], "energy_above_that_mixture_meV_per_atom": 193}, "structure": {"cell": {"a": 7.395, "b": 8.467, "c": 8.456, "alpha": 104.87, "beta": 110.91, "gamma": 93.04}, "sites": [["C", "2i", 0.0004, 0.2513, 0.0037], ["C", "2i", 0.0336, 0.9024, 0.6505], ["C", "2i", 0.0624, 0.8899, 0.1501], ["C", "2i", 0.0834, 0.0393, 0.7986], ["C", "2i", 0.1173, 0.5326, 0.3271], ["C", "2i", 0.1623, 0.1646, 0.4481], ["C", "2i", 0.1883, 0.3306, 0.0813], ["C", "2i", 0.2438, 0.4884, 0.2221], ["C", "2i", 0.2594, 0.9607, 0.251], ["C", "2i", 0.3093, 0.0971, 0.3989], ["C", "2i", 0.3352, 0.2722, 0.0012], ["C", "2i", 0.4627, 0.728, 0.8655], ["H", "2i", -0.0035, 0.5896, 0.2568], ["H", "2i", 0.1087, 0.7005, 0.9472], ["H", "2i", 0.0541, 0.4252, 0.3495], ["H", "2i", 0.1491, 0.8541, 0.6118], ["H", "2i", 0.2022, 0.2684, 0.5667], ["H", "2i", 0.2074, 0.6227, 0.4533], ["H", "2i", 0.3726, 0.906, 0.2129], ["H", "2i", 0.3787, 0.7929, 0.937], ["H", "2i", 0.3871, 0.6029, 0.7895], ["H", "2i", 0.4612, 0.1513, 0.4787], ["H", "2i", 0.4565, 0.374, 0.868], ["H", "2i", 0.4772, 0.7968, 0.7769], ["O", "2i", 0.2751, 0.0979, 0.8963], ["O", "2i", 0.3346, 0.3669, 0.8887], ["O", "2i", 0.3898, 0.5876, 0.254]], "relaxed_in": "r²SCAN+rVV10", "before_relaxation": {"source": "a measured one from the Crystallography Open Database", "space_group": "P-1", "cell": {"a": 7.574, "b": 8.672, "c": 8.789, "alpha": 106.32, "beta": 110.99, "gamma": 93.28}, "sites": [["C", "2i", 0.0039, 0.2495, 0.0018], ["C", "2i", 0.0331, 0.9039, 0.6536], ["C", "2i", 0.059, 0.8925, 0.1509], ["C", "2i", 0.0814, 0.0396, 0.7996], ["C", "2i", 0.124, 0.5332, 0.3216], ["C", "2i", 0.1587, 0.1628, 0.444], ["C", "2i", 0.1864, 0.3288, 0.0776], ["C", "2i", 0.2453, 0.4874, 0.2176], ["C", "2i", 0.2516, 0.9632, 0.2508], ["C", "2i", 0.3007, 0.0976, 0.397], ["C", "2i", 0.3307, 0.2696, 0], ["C", "2i", 0.4712, 0.7256, 0.8696], ["H", "2i", 0.0062, 0.5581, 0.2521], ["H", "2i", 0.0842, 0.7132, 0.9514], ["H", "2i", 0.0959, 0.4436, 0.3581], ["H", "2i", 0.1283, 0.8587, 0.622], ["H", "2i", 0.1924, 0.2527, 0.5427], ["H", "2i", 0.1928, 0.6271, 0.4208], ["H", "2i", 0.3473, 0.9196, 0.2189], ["H", "2i", 0.3968, 0.7824, 0.9282], ["H", "2i", 0.4081, 0.6142, 0.8086], ["H", "2i", 0.4291, 0.144, 0.4633], ["H", "2i", 0.4329, 0.365, 0.88], ["H", "2i", 0.4831, 0.7772, 0.7896], ["O", "2i", 0.2715, 0.0986, 0.8986], ["O", "2i", 0.3302, 0.3611, 0.8916], ["O", "2i", 0.3872, 0.583, 0.2476]]}}, "measured": ["Measured at an unlisted temperature: a = 7.574 Å, b = 8.672 Å, c = 8.789 Å, α = 106.32°, β = 110.99° and γ = 93.28° (Acta Crystallographica E, 2003; COD 2201894). The relaxed volume is 7.3% smaller. In the measured cell, the relaxed fractional coordinates put every atom but H within 0.09 Å of its measured place, and every H within 0.32 Å. A measured place of H is often rough, above all where it was found with X-rays, which hardly see H and put it too near the atom that it is bonded to."], "notes_on_the_results": {"notes": ["DFT reaches this structure both by itself and after a learned potential has taken the relaxation's first steps. No distortion of lower symmetry was looked for, except any that an order of spins or orbitals brings, so the crystal may be unstable against one.", "Its volume ends 7% smaller than in the measured structure from which it began. The calculation leaves out thermal and zero-point expansion.", "The strongest bonds, judged by their lengths, form separate C₁₂H₁₂O₃ groups, and the shortest contact between those is H–O at 1.85 Å. Between atoms other than H it is O–O at 2.77 Å.", "No moments survive from a start with parallel spins.", "The band gap is indirect, from the zone-boundary point k = (0.5, 0, −0.5) to Γ. The least direct gap lies at Γ. Here k is in the reciprocal axes of the conventional cell."]}, "run_times": {"relaxation_and_ground_state": ["The learned potential PET-MAD, first guess at the structure, which DFT may not use (54 atoms): 24 s on 4 vCPUs (Intel Xeon).", "r²SCAN+rVV10 single point, 2 runs (54 atoms, 3×3×3 k-mesh, spin-polarised): 16 to 17 s each on 16 vCPUs (Intel Xeon).", "r²SCAN+rVV10 relaxation, 5 runs (54 atoms): from 9 s (3×3×3 k-mesh, 2 steps) to 28 s (3×3×3 k-mesh, 15 steps) on 16 vCPUs (Intel Xeon), summing to 92 s.", "r²SCAN+rVV10 single point with band energies, 3 runs (54 atoms, 3×3×3 k-mesh): from 6 s (bands at 29 k-points) to 22 s (bands at 92 k-points) on 16 vCPUs, summing to 37 s.", "Together these used 45 vCPU-minutes."]}}